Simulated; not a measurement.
{"formula": "BaLaPt8B2", "space_group": "P6/mmm", "property": "plasma frequency and Fermi velocity", "method": {"name": "r²SCAN", "program": "The DFT code and BoltzTraP2 26.3.1", "known_error": "In our tests on 28 metals, its plasma frequencies missed the measured ones by 13% in the median and were mostly too high, most of all in the magnets Fe and FeSn, at 1.7 and 2.6 times the measured."}, "notes": ["BoltzTraP2 interpolated the bands from 231 irreducible k-points. The sums over the Fermi surface are at 300 K, without spin–orbit coupling. The plasma frequency is Drude's, unscreened. All electrons are taken to have one mean free path λ, which isn't calculated. Correlations that make electrons heavier are left out."], "structure": {"cell": {"a": 5.581, "c": 7.591}, "sites": [["Ba", "1a", 0, 0, 0], ["La", "1b", 0, 0, 0.5], ["Pt", "2c", "1/3", "2/3", 0], ["Pt", "6i", 0.5, 0, 0.3023], ["B", "2d", "1/3", "2/3", 0.5]], "relaxed_in": "r²SCAN", "starting_structure": "a calculated one from the Open Quantum Materials Database"}, "values": {"plasma_frequency_eV": 3.66, "rms_fermi_velocity_1e5_m_per_s": 5.75, "resistivity_times_mean_free_path_1e-16_ohm_m2": 22.5, "lowest_plasma_frequency_eV": 2.61, "highest_plasma_frequency_eV": 5.16, "resistivity_times_mean_free_path_along_best_axis_1e-16_ohm_m2": 12.3, "resistivity_times_mean_free_path_along_worst_axis_1e-16_ohm_m2": 38.5}, "ground_state": {"method": "r²SCAN", "program": "dft", "energy_above_hull_meV_per_atom": 13, "magnetic_order": "none"}, "notes_on_the_results": {"notes": ["The plasma frequency is 2.61 eV in the ab plane and 5.16 along c, with a root mean square of 3.66. On their own k-mesh, these sums have 0.27 states per eV and atom at the Fermi level.", "The resistivity times λ is 38.5 × 10⁻¹⁶ Ω m² in the ab plane and 12.3 along c, with a harmonic mean of 22.5."]}, "run_times": {"this_property": ["r²SCAN single point with band energies (12 atoms, 294 k-points, bands at 48 k-points): 22 s on 4 vCPUs (AMD EPYC).", "r²SCAN single point with band energies, 4 runs (12 atoms, 294 k-points): from 9 s (bands at 95 k-points) to 22 s (bands at 320 k-points) on 16 vCPUs (AMD EPYC), summing to 63 s.", "BoltzTraP2, band interpolation and Boltzmann transport, 3 runs (12 atoms, 9 bands): from 4 s (48 irreducible k-points) to 6 s (231 irreducible k-points) on 4 vCPUs (AMD EPYC), summing to 14 s.", "Together these used 19 vCPU-minutes."]}}